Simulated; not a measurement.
{"formula": "NdScO3", "space_group": "Pnma", "property": "effective masses", "method": {"name": "r²SCAN without spin–orbit coupling or phonons, as the bare bands' conductivity masses, averaged over each edge's carriers at 300 K", "program": "Our DFT code and BoltzTraP2 26.3.1", "known_error": "We have no test with 4f electrons in the core, and in our tests against HSE06 with spin–orbit coupling, r²SCAN's mean masses were 8% off for the electrons of 12 semiconductors and 13% off for the holes of nine, which were mostly too light."}, "notes": ["A carrier's mass is the harmonic mean over directions.", "The distance to the next band is the least at one k-point, among the states within 0.1 eV of the edge.", "Real 4f levels, which are left out, can lie within the gap, and then take the place of a band edge.", "The remaining notes are on the crystal's structure and ground state.", "Nd is calculated as trivalent, with its 4f electrons held in the core, so their moment and levels are left out. Its PAW file is pslibrary's, regenerated with an added f projector that was set by agreement with VASP.", "The gap in r²SCAN is usually too narrow, but the 4f levels that are left out, above all Pr's and Tb's, can really lie inside a wide gap, and make the real one narrower still."], "values": {"electron_mass_mₑ": 1.9, "electron_masses_by_direction_mₑ": {"along b": 1.2, "along a": 2.4, "along c": 3.0}, "electron_density_of_states_mass_mₑ": 3.1, "effective_density_of_conduction_states_at_300_K_per_cm3": 1.3e+20, "conduction_bottom_at": "Γ", "distance_to_the_next_conduction_band_eV": 0.02, "hole_mass_mₑ": 2.4, "hole_masses_by_direction_mₑ": {"along b": 1.9, "along a": 2.4, "along c": 3.1}, "hole_density_of_states_mass_mₑ": 4.3, "effective_density_of_valence_states_at_300_K_per_cm3": 2.3e+20, "valence_top_at": "Γ", "distance_to_the_next_valence_band_eV": 0.0}, "structure": {"cell": {"a": 5.8, "b": 8.019, "c": 5.578}, "sites": [["Nd", "4c", 0.0565, 0.25, 0.4844], ["Sc", "4a", 0, 0, 0], ["O", "4c", 0.4603, 0.25, 0.6081], ["O", "8d", 0.2001, 0.5571, 0.699]], "relaxed_in": "r²SCAN", "starting_structure": "a measured one from the Crystallography Open Database"}, "ground_state": {"method": "r²SCAN", "program": "our DFT code", "energy_above_hull_meV_per_atom": 0, "magnetic_order_without_4f_moments": "none"}, "run_times": {"this_property": ["Our DFT code, r²SCAN single point with band energies, 6 runs (20 atoms, 36 k-points): from 6 s (bands at 45 k-points) to 16 s (bands at 320 k-points) on 16 vCPUs (AMD EPYC), summing to 73 s.", "BoltzTraP2, band interpolation and Boltzmann transport (20 atoms, 14 bands, 592 irreducible k-points): 22 s on 4 vCPUs (AMD EPYC).", "Together these used 21 vCPU-minutes."]}}